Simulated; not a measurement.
{"formula": "Cs2RbKI4", "space_group": "P2/m", "property": "refractive index and optical absorption", "method": {"name": "r²SCAN+rVV10 by independent particles, moved to HSE06's gap, without excitons, local fields, phonons or spin–orbit coupling", "program": "dft", "known_error": "In our tests on 54 crystals with direct gaps over 1.2 eV, it missed the refractive index measured below the gap by 3% on average, while Abbe numbers were about a quarter too high, and absorption near the edge was often only half the measured."}, "notes": ["The onsets rest on HSE06's gap, which is too narrow in such halides, and leave out excitons, which lower a real edge and so take back part of that error. In our tests on five, that gap lay from 1.5 eV under the measured edge of absorption to 0.3 above it.", "The remaining notes are on the crystal's structure and ground state.", "The gap of a halide in r²SCAN+rVV10 is typically 25 to 35% too narrow, by our tests.", "With spin–orbit coupling a gap in r²SCAN+rVV10 is usually too narrow, so it needn't be nearer the real one than the gap without."], "caution": "Some of these results are doubtful; see the notes after them.", "structure": {"cell": {"a": 9.045, "b": 5.219, "c": 9.14, "beta": 109.23}, "sites": [["Cs", "1a", 0, 0, 0], ["Cs", "1e", 0.5, 0.5, 0], ["Rb", "1f", 0, 0.5, 0.5], ["K", "1g", 0.5, 0, 0.5], ["I", "2m", 0.2492, 0, 0.7309], ["I", "2n", 0.2627, 0.5, 0.2724]], "relaxed_in": "r²SCAN+rVV10", "starting_structure": "a calculated one from the Alexandria database"}, "values": {"refractive_index_at_long_wavelengths": 1.71, "electronic_permittivity": 2.91, "refractive_index_at_589_nm": 1.74, "birefringence_at_long_wavelengths": 0.004, "birefringence_at_589_nm": 0.004, "abbe_number": 27, "onset_of_direct_absorption_at_1_per_μm_eV": 4.95, "onset_above_band_gap_eV": 0.02, "onset_of_direct_absorption_at_10_per_μm_eV": 5.54, "direct_absorption_at_589_nm_per_μm": 0, "efficiency_of_an_ideal_solar_cell_0.5_μm_thick_by_direct_absorption_percent": 0.0}, "ground_state": {"method": "r²SCAN+rVV10", "program": "dft", "energy_above_hull_meV_per_atom": 26, "magnetic_order": "none"}, "notes_on_the_results": {"notes": ["Every transition is moved up by 0.52 eV, which makes the least direct gap 4.93 eV, as in HSE06. That is also its band gap.", "The transition across r²SCAN+rVV10's least direct gap, at Γ, is allowed: its Kane energy 2|p|²/m is 7.34 eV, as a mean over polarisations. That is summed over the 3 transitions within about 0.03 eV of the lowest.", "The polarisations' onsets lie close together: their spread, from where one reaches 1 per μm to where all do, is 0.01 eV.", "Up to 12 eV, the mean ε₂, smoothed by 0.1 eV, has peaks of 4.3 at 7.0 eV, 5.0 at 8.6 eV and 1.2 at 11.5 eV.", "Spin–orbit coupling, which is left out, narrows the least direct gap by 0.34 eV, and may move the onsets by as much."]}, "run_times": {"this_property": ["HSE06 single point with band energies (8 atoms, 12 k-points, bands at 5 k-points): 8 s on 16 vCPUs (Intel Xeon).", "r²SCAN+rVV10 single point with independent-particle optics (8 atoms, 48 k-points, 118 bands, k·p interpolation between the k-points): 38 s on 4 vCPUs (AMD EPYC).", "r²SCAN+rVV10 single point with independent-particle optics (8 atoms, 48 k-points, 1 k-point for the optics, 29 empty bands): 33 s on 4 vCPUs (Intel Xeon).", "Together these used 6.9 vCPU-minutes."]}}